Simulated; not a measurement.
{"formula": "CrAu14In", "space_group": "Amm2", "property": "magnetic ground state among collinear orders", "method": {"name": "r²SCAN", "program": "dft", "known_error": "On metals of V to Ni other than oxides and halides in our tests, it told rightly whether a magnet has a net moment or is an antiferromagnet in 82 of 96, made strong magnets' net moments 14% too large on average, and gave moments to 13 of 22 that have no magnetic order. Its competing phases and elements may have used any of our builds. Put on one zero, their energies agreed within 0.13 meV per atom in nine of ten, but about one magnetic run in fifty ended in another state."}, "notes": ["The moments are spins alone, and a site's is that within a sphere whose radius is about 0.4 of its atom's shortest bond.", "The values with spin–orbit coupling rest on a further run, with no atom moved and the spins started along c. All the others leave it out.", "Moments that are too large can reverse the polarisation's sign, as they do in iron.", "r²SCAN puts the magnetic metals Cr, Fe and Co too low in energy beside many of their compounds, so one that has been made can seem unstable, most of all where that element is among its competing phases.", "In our tests r²SCAN made most magnetic metals' net moments too large, a few by over half. A weak moment can be several times too large, and even a large one may not be real."], "caution": "Some of these results are doubtful; see the notes after them.", "structure": {"cell": {"a": 9.536, "b": 5.973, "c": 9.923}, "sites": [["Cr", "2a", 0, 0, 0], ["Au", "2b", 0.5, 0, 0.1546], ["Au", "2b", 0.5, 0, 0.6544], ["Au", "4c", 0.2475, 0, 0.8275], ["Au", "4c", 0.2519, 0, 0.3272], ["Au", "4d", 0, 0.2477, 0.251], ["Au", "4e", 0.5, 0.2494, 0.9054], ["Au", "8f", 0.2468, 0.2466, 0.0761], ["In", "2a", 0, 0, 0.5021]], "relaxed_in": "r²SCAN", "starting_structure": "a calculated one from the Alexandria database"}, "values": {"magnetic_order": "ferromagnetic", "kind_of_order_is_decided_in_this_method": true, "net_moment_μB_per_formula_unit": 4.27, "magnetisation_T": 0.18, "site_moments_μB": {"Cr": 3.86}, "spin_polarisation_at_fermi_level_percent": -11, "with_spin_orbit": {"sizes_of_spin_moments_μB": {"Cr": 3.85}, "net_spin_moment_μB_per_formula_unit": 4.2}, "without_it_on_the_same_k_points": {"sizes_of_spin_moments_μB": {"Cr": 3.87}, "net_spin_moment_μB_per_formula_unit": 4.2}, "list_of_orders": [{"order": "parallel spins", "energy_meV_per_magnetic_atom": 0}, {"order": "spins opposed in half of the Cr–Cr pairs at 5.78 Å and all at 9.53 Å", "energy_meV_per_magnetic_atom": 4.0}, {"order": "spins opposed in none of the Cr–Cr pairs at 5.78 Å and all at 9.53 Å", "energy_meV_per_magnetic_atom": 23}, {"order": "spins opposed in none of the Cr–Cr pairs at 5.78 Å and half at 9.53 Å", "energy_meV_per_magnetic_atom": 26}, {"order": "spins opposed in all of the Cr–Cr pairs at 5.78 Å and all at 9.53 Å", "energy_meV_per_magnetic_atom": 47}]}, "ground_state": {"method": "r²SCAN", "program": "dft", "energy_above_hull_meV_per_atom": 26}, "notes_on_the_results": {"notes": ["By their coarse meshes of k-points, the list's energies can be several meV off.", "The polarisation is averaged over about 0.1 eV, and is negative since it favours the minority spin.", "This is the lowest state found from seven collinear starts. The list's distances and energies, per Cr, are from rougher runs with fewer k-points, on the structure relaxed from parallel spins. With the two compared states relaxed and with the full k-points, the best other state lies 7.8 meV per Cr higher. The list leaves out further states, from +30 up.", "By our own fit to the orders' energies, the couplings compete. So a non-collinear order, which this search leaves out, may be lower."]}}